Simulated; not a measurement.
{"formula": "Na2NpTe3", "space_group": "C2/m", "property": "electric field gradients and quadrupole couplings", "method": {"name": "r²SCAN+rVV10", "program": "dft", "known_error": "In our tests on 74 crystals, none a known magnet or with a U, 83 quadrupole couplings lay typically 10% from the measured ones, but small ones can be far off, and in four salts with nearly degenerate d orbitals Fe's Mössbauer splittings were mostly 1.6 to 3 times too large."}, "notes": ["The gradients are for atoms at rest. Vzz is the tensor's principal value of largest size. A coupling is the size of eQVzz/h, for the isotope's tabulated quadrupole moment Q (Stone, IAEA, INDC(NDS)-0833, 2021). A site's number counts its element's sites in the structure's order.", "Spin–orbit coupling is left out, which can move the gradients at and beside Np and Te. In our tests it moved some heavy elements' by next to nothing, and Bi's in Bi₂Se₃ by over half.", "The gradients are those of the magnetic state, whose order, uneven filling of the orbitals or slight distortion can give a site a gradient or an asymmetry that the structure's symmetry forbids. Where it makes a site's atoms differ, the largest is given. An NQR line leaves out the hyperfine field of that order, which would split it.", "The remaining notes are on the crystal's structure and ground state.", "A partly filled 5f shell has several states in r²SCAN, and a calculation can end in one that is up to 0.1 eV per atom above the lowest, with another gap and another ranking of the magnetic orders.", "The ground state's moments on neptunium are the spins alone, without the orbital moments that spin–orbit coupling brings. The real moments on neptunium, and their order, may be quite different, or they may vanish.", "With moments on an open 5f shell, the gap in r²SCAN+rVV10 was typically one to two thirds of HSE06's in our tests, both without spin–orbit coupling, which may narrow them.", "r²SCAN+rVV10 can choose the wrong magnetic order, or give one to a crystal that really has none."], "caution": "Some of these results are doubtful; see the notes after them.", "structure": {"cell": {"a": 7.744, "b": 13.41, "c": 7.784, "beta": 109.37}, "sites": [["Na", "2a", 0, 0, 0], ["Na", "2d", 0, 0.5, 0.5], ["Na", "4g", 0, 0.3395, 0], ["Np", "4h", 0, 0.1674, 0.5], ["Te", "4i", 0.2292, 0, 0.7359], ["Te", "8j", 0.2457, 0.1751, 0.2636]], "relaxed_in": "r²SCAN+rVV10", "starting_structure": "a calculated one from the Alexandria database"}, "values": {"sites": {"Na1": {"Vzz_1e21_V_per_m2": -0.57, "asymmetry": 0.11, "Vzz_axis": "towards a neighbouring Te", "isotope": "23Na", "quadrupole_coupling_size_MHz": 1.44, "highest_NQR_line_MHz": 0.723}, "Na2": {"Vzz_1e21_V_per_m2": 0.142, "asymmetry": 0.06, "Vzz_axis": "at 58° to its shortest bond (to Te)", "isotope": "23Na", "quadrupole_coupling_size_MHz": 0.358, "highest_NQR_line_MHz": 0.179}, "Na3": {"Vzz_1e21_V_per_m2": 0.29, "asymmetry": 0.45, "Vzz_axis": "towards a neighbouring Te", "isotope": "23Na", "quadrupole_coupling_size_MHz": 0.733, "highest_NQR_line_MHz": 0.379}, "Np": {"Vzz_1e21_V_per_m2": null}, "Te1": {"Vzz_1e21_V_per_m2": -3.48, "asymmetry": 0.51}, "Te2": {"Vzz_1e21_V_per_m2": -2.99, "asymmetry": 0.6}}}, "ground_state": {"method": "r²SCAN+rVV10", "program": "dft", "energy_above_hull_meV_per_atom": 10, "magnetic_order": "antiferromagnetic"}, "notes_on_the_results": {"notes": ["In 10²¹ V/m², Vzz comes out as +2.09 (asymmetry 0.84) at Np. That isn't given as a value, since the f shell may be partly filled, and this calculation can't be relied on for which of its orbitals are filled.", "Where the asymmetry is near 1, Vzz's sign and axis say little."]}, "run_times": {"this_property": ["r²SCAN+rVV10 single point with electric field gradients, with its SCF unconverged (24 atoms, 60 k-points, spin-polarised): 11 min on 16 vCPUs (Intel Xeon).", "r²SCAN+rVV10 single point with electric field gradients (24 atoms, 60 k-points, spin-polarised): 18 min on 32 vCPUs (Intel Xeon).", "Together these used 13 vCPU-hours."]}}